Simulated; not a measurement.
{"material": "amorphous SnO₂", "defect": "C in place of O", "method": "These results are calculated by density functional theory, in the hybrid HSE06 unless a key names another functional. The film is modelled by 6 periodic cells, with no surface, which were chosen from 8 for a low energy and a wide gap. First the learned potential PET-MAD-S 1.6 quenched them from the melt at about 60 K/ps, with springs to keep hot anions from pairing. r²SCAN then aged each by keeping whichever of over 100 local disturbances lowered it, and r²SCAN+rVV10 relaxed it to zero stress. Plain r²SCAN then relaxed its atoms once more. Each site is a random O atom of a cell. The film only relaxes about the defect, and isn't melted or annealed with it, so an impurity that was there during growth may be bonded otherwise. Our plane-wave PAW DFT code relaxed each charge at fixed volume and spin, first in r²SCAN (500 eV) from distorted starts and from the neighbouring charges' structures, and then in HSE06 (450 eV) from the best of those, at the k-point (¼, ¼, ¼), with Γ too for the band edges. Spin–orbit coupling and zero-point motion are left out. Charged cells have Kumagai and Oba's correction, and vertical levels that of Gake et al., both in our own code, with the film's dielectric constants from perturbation theory in r²SCAN, at Γ in one to three of its cells. A carrier that is trapped away from the defect gets a point charge of its own, even in a neutral cell. Where such a neutral has one pair and no spin, the defect's point charge is shifted by the dipole of the ions' moves. With a distant carrier the correction is rough, and can be off by more than the error stated below.", "known_error": "In our tests, mostly on vacancies, H and main-group guests in oxides and nitrides, a site's thermodynamic level in HSE06 moved by 0.05 eV in VASP at the same structures (root mean square), by 0.2 in a cell four times as large, and by 0.2 with 60% more starts, which moved a mean of six sites by 0.1. Most hardly moved, and a few by 1 eV or more. Those starts moved HSE06's vertical levels by 0.4 eV, and formation energies in both HSE06 and r²SCAN by 0.2, apart from two sites in Si₃N₄. Where we compared them, HSE06's gaps of such cells lay from about 1.5 eV under measured ones (SiO₂ and AlN) to about 1 over (Nb₂O₅), so whether a level near an edge is in a real film's gap isn't settled.", "check_against_measurements": "In HSE06, eleven vertical levels in amorphous oxides were 0.9 eV from measured absorption, photoemission and detrapping energies (root mean square), which misses our bar of 0.6, though an absorption also has the attraction that these leave out. The error in a change was 1.2 eV, against 2.1 for predicting none. HSE06's thermodynamic levels in two silicate glasses failed against redox potentials in melts: under 80% of pairs were in order, and changes were worse than predicting none. A melt compensates each charge and these cells don't, and the errors follow the defect's charge, by about 1 eV for each unit.", "definitions": "A level is the Fermi level at which two relaxed charges are equal in energy, whatever barrier lies between them. A vertical level keeps the atoms of its first charge, and has no attraction between electron and hole. Each method's edges are its own highest filled and lowest empty levels of the same cell with nothing added. They can be tail states, and they and the film's own traps can lie on the miscoordinated atoms that a fast quench leaves. U is the level at which a charge gains an electron less that at which it loses one. It is given only at sites where every carrier is on or beside the defect, so its mean needn't be the difference of the mean levels. A carrier counts as spread if under about half of it lies in a sphere of 15 atoms' volume. So small a cell can't hold a shallow, hydrogen-like state. A state with no unpaired electron is spin-restricted. Each method has its own state of each charge, which is the lowest that it found before any correction, except that one with a spread carrier has to be 0.7 eV lower to count, and one with a carrier trapped elsewhere 0.5 eV. Charges that weren't tried can be lower, as the film itself can trap further carriers. A bond is any contact within 0.45 Å of the covalent radii's sum that no third atom bridges at over 80°. But two cations, or two anions, that have two N or O neighbours in common count as bonded only if they share a filled orbital near the gap. Formation energies have the Fermi level at the method's own valence edge, and exchange atoms with graphite and O₂ molecules. They leave out what the glass itself gained, where undoing the defect shows a gain. An atom's spin or share is that in its Voronoi cell. Where a state lists contacts between the film's cations, two that have an N or O neighbour in common appear only if they share a filled orbital near the gap. A real bond can be missing from that list.", "charges_tried": ["+2", "+1", "0", "−1", "−2"], "site": "4 of 6", "place_angstrom": [4.04, 1.62, 10.19], "bonds_of_the_O_that_was_there_in_r2scan": "Sn at 2.07, Sn at 2.08, Sn at 2.08 Å", "the_host_cells_atoms_by_number_of_bonds_in_r2scan": {"O": {"2": 5, "3": 63, "4": 2}, "Sn": {"5": 5, "6": 28, "7": 2}}, "structure_before_relaxing_made_from_the_r2scan_host": {"lattice_angstrom": [[11.402, 0.117, -0.238], [0.113, 10.797, -0.205], [-0.235, -0.208, 10.659]], "positions_angstrom": {"O1": [2.22, 2.74, 1.47], "O2": [10.14, 9.42, 7.21], "O3": [3.36, 10.48, 5.67], "O4": [4.82, 5.14, 2.69], "O5": [4.59, 1.64, 4.82], "O6": [10.45, 1.57, 7.45], "O7": [7.07, 0.49, 0.12], "O8": [5.17, 8.5, 3.96], "O9": [1.44, 6.41, 10.57], "O10": [8.91, 8.32, 10.08], "O11": [3.49, 7.62, 2.02], "O12": [1.9, 9.0, 4.28], "O13": [7.4, 3.14, 1.18], "O14": [3.77, 1.87, 7.65], "O15": [5.37, 4.97, 5.31], "O16": [0.15, 0.41, 1.94], "O17": [3.04, 10.52, -0.05], "O18": [6.83, 8.38, 1.45], "O19": [1.16, 1.47, 4.65], "O20": [9.75, 6.86, 6.24], "O21": [1.24, 2.93, 6.63], "O22": [5.2, -0.11, 2.29], "O23": [9.22, 9.83, 1.95], "O24": [0.78, 7.86, 6.42], "O25": [7.32, 1.51, 8.49], "O26": [4.08, 4.76, 0.13], "O27": [5.25, 10.15, 8.38], "O28": [9.71, 6.1, 0.91], "O29": [0.21, 1.46, 10.11], "O30": [10.88, 10.2, 4.36], "O31": [9.63, 2.24, 1.26], "O32": [7.23, 6.4, 6.62], "O33": [8.12, 0.89, 6.21], "O34": [3.98, 7.84, 10.3], "O35": [1.44, 0.55, 8.09], "O36": [11.1, 7.4, 3.46], "O37": [4.69, 7.66, 6.62], "O38": [7.44, 8.8, 7.42], "O39": [0.36, 9.16, 9.96], "O40": [5.99, 3.77, 9.64], "O41": [0.21, 4.2, 0.44], "O42": [2.89, 9.01, 8.07], "O43": [4.55, 4.91, 7.85], "O44": [6.12, 10.11, 5.53], "O45": [9.46, 0.08, 9.95], "O46": [8.53, 8.98, 4.76], "O47": [6.99, 6.7, 4.02], "O48": [4.88, 2.65, 2.16], "O49": [3.11, 3.71, 5.02], "O50": [2.17, 5.82, 7.39], "O51": [9.02, 3.25, 9.31], "O52": [7.16, 3.84, 6.95], "O53": [2.89, 0.24, 3.04], "O54": [7.54, 0.88, 3.23], "O55": [1.36, 5.55, 2.45], "O56": [0.16, 5.04, 5.16], "O57": [2.07, 3.61, 9.36], "O58": [10.77, 6.77, 8.64], "O59": [11.27, 3.57, 2.83], "O60": [9.79, 1.86, 4.08], "O61": [2.92, 6.83, 4.86], "O62": [10.98, 4.37, 7.98], "O63": [6.67, 5.95, 1.2], "O64": [8.96, 4.8, 3.41], "O65": [6.96, 3.39, 4.07], "O66": [8.33, 5.88, 9.1], "O67": [6.23, 6.97, 9.26], "O68": [9.41, 3.76, 5.83], "O69": [1.0, 8.77, 1.81], "Sn70": [8.86, 0.12, 4.51], "Sn71": [2.14, 4.84, 0.61], "Sn72": [2.79, 1.8, 5.85], "Sn73": [1.85, 7.33, 3.16], "Sn74": [6.54, 5.22, 8.24], "Sn75": [3.58, 5.39, 6.1], "Sn76": [9.15, 7.83, 8.05], "Sn77": [2.14, 8.26, 10.86], "Sn78": [5.74, 4.19, 1.05], "Sn79": [10.49, 8.4, 5.16], "Sn80": [8.48, 2.84, 2.86], "Sn81": [4.77, 8.16, 8.59], "Sn82": [5.46, 7.08, 2.52], "Sn83": [7.95, 7.13, 0.25], "Sn84": [10.74, 5.54, 2.77], "Sn85": [0.23, 2.34, 1.35], "Sn86": [2.69, 8.52, 6.11], "Sn87": [0.23, 5.89, 7.07], "Sn88": [6.62, 8.07, 5.49], "Sn89": [11.21, 3.16, 4.88], "Sn90": [10.58, 9.77, 0.51], "Sn91": [3.67, 1.19, 1.41], "Sn92": [4.03, 3.37, 9.06], "Sn93": [10.11, 5.09, 9.69], "Sn94": [1.11, 10.56, 3.38], "Sn95": [3.26, 0.17, 8.91], "Sn96": [7.62, 4.99, 5.15], "Sn97": [8.7, 2.59, 7.31], "Sn98": [7.24, 10.33, 1.57], "Sn99": [11.01, -0.07, 8.61], "Sn100": [0.64, 2.56, 8.49], "Sn101": [4.91, 3.5, 4.0], "Sn102": [6.89, 10.73, 7.26], "Sn103": [8.13, 1.72, 10.36], "Sn104": [4.68, 10.48, 4.02], "C105": [4.04, 1.62, 10.19]}}, "gap_in_hse06_ev": 2.2, "gap_in_r2scan_ev": 1.12, "levels": [{"charges": "+2/+1", "above_valence_edge_in_hse06_ev": null, "below_conduction_edge_in_hse06_ev": null, "notes_on_hse06": ["Here there is no value, as a carrier is spread over the cell at charge +1."]}, {"charges": "+1/0", "above_valence_edge_in_hse06_ev": null, "below_conduction_edge_in_hse06_ev": null, "notes_on_hse06": ["Here there is no value, as a carrier is spread over the cell at charge +1 and 0."]}, {"charges": "0/−1", "above_valence_edge_in_hse06_ev": null, "below_conduction_edge_in_hse06_ev": null, "notes_on_hse06": ["Here there is no value, as a carrier is spread over the cell at charge 0."]}, {"charges": "−1/−2", "above_valence_edge_in_hse06_ev": 3.63, "below_conduction_edge_in_hse06_ev": -1.43, "above_valence_edge_in_r2scan_ev": 2.76, "notes_on_hse06": ["Here it lies above the conduction edge, so charge −2 is at best metastable."]}], "vertical_levels": [{"from_charge": "−1", "to_charge": "0", "above_valence_edge_in_hse06_ev": 0.72, "below_conduction_edge_in_hse06_ev": 1.47}, {"from_charge": "−2", "to_charge": "−1", "above_valence_edge_in_hse06_ev": 2.8, "below_conduction_edge_in_hse06_ev": -0.6, "notes_on_hse06": ["Here it lies within the conduction band."]}], "states_in_hse06": [{"charge": "+2", "unpaired_electrons": 0, "carriers": "some trapped elsewhere in the film", "lowest_of_the_charges_tried_at_fermi_levels": "unknown, as one charge has no reliable energy", "bonds_of_the_added_C": "O at 1.24, O at 1.29, Sn at 2.23 Å", "new_bonds_between_anions": ["O14–C105 at 1.24 Å", "O17–C105 at 1.29 Å"], "trapped_pairs": [{"what": "a pair of electrons", "mainly_on": [{"atom": "Sn91", "share": 0.42, "from_the_added_atom_angstrom": 4.2, "bonds": "O at 2.09, O at 2.28, O at 2.29, O at 2.47 Å"}, {"atom": "O1", "share": 0.14, "from_the_added_atom_angstrom": 4.6, "bonds": "Sn at 2.00, Sn at 2.05, Sn at 2.28 Å"}]}], "unpaired_electrons_tried_in_either_method": [0, 2], "starts": {"HSE06": 2, "r²SCAN": 18}, "largest_force_ev_per_angstrom": 0.013, "relaxed_positions_of_atoms_that_moved_over_0.15_angstrom": {"O1": [2.15, 2.87, 1.36], "O2": [10.14, 9.18, 7.33], "O3": [3.46, 10.72, 5.83], "O5": [4.77, 1.61, 4.66], "O7": [7.01, 0.62, 0.18], "O8": [5.09, 8.37, 4.07], "O9": [1.42, 6.35, 10.38], "O10": [9.19, 8.29, 10.33], "O12": [2.04, 8.84, 4.56], "O13": [7.44, 3.34, 1.08], "O14": [5.16, 2.04, 7.32], "O15": [4.65, 4.4, 5.79], "O16": [0.23, 0.42, 2.07], "O17": [3.91, 12.66, -2.04], "O18": [7.01, 8.39, 1.89], "O19": [0.87, 1.28, 4.89], "O20": [9.7, 6.38, 5.74], "O21": [2.12, 2.8, 6.75], "O22": [5.14, -0.27, 2.31], "O23": [9.2, 10.02, 2.02], "O24": [0.66, 7.44, 6.43], "O25": [7.5, 1.49, 8.46], "O26": [3.98, 5.03, 0.15], "O27": [5.17, 10.2, 8.26], "O30": [10.83, 10.0, 4.37], "O32": [7.46, 6.76, 7.12], "O33": [8.1, 1.0, 6.09], "O34": [3.84, 8.7, 10.29], "O35": [1.32, 0.38, 8.03], "O36": [11.19, 7.19, 3.51], "O37": [4.81, 7.94, 6.67], "O38": [7.43, 9.23, 7.29], "O39": [0.51, 9.3, 10.13], "O40": [5.81, 3.9, 9.54], "O41": [0.01, 4.29, 0.58], "O42": [2.74, 8.68, 7.98], "O43": [4.91, 6.13, 8.56], "O44": [6.21, 10.17, 5.33], "O47": [6.93, 6.55, 4.43], "O48": [4.96, 2.72, 2.02], "O49": [2.86, 3.36, 4.11], "O50": [2.44, 5.71, 7.37], "O52": [7.46, 4.11, 6.88], "O53": [2.83, 0.33, 3.43], "O56": [0.62, 4.62, 5.51], "O57": [1.98, 3.75, 9.4], "O58": [10.23, 6.6, 8.44], "O59": [11.41, 3.57, 2.8], "O60": [9.69, 1.79, 3.94], "O61": [2.87, 6.42, 4.75], "O62": [11.09, 4.24, 8.05], "O63": [6.45, 6.15, 1.09], "O64": [9.17, 4.7, 3.37], "O65": [7.05, 3.61, 4.16], "O66": [8.06, 5.77, 9.59], "O67": [6.79, 8.01, 9.57], "O68": [9.62, 3.69, 5.83], "O69": [1.06, 8.78, 1.96], "Sn72": [2.81, 1.66, 5.18], "Sn74": [6.69, 5.24, 8.29], "Sn75": [2.68, 4.62, 5.66], "Sn76": [8.68, 8.05, 8.33], "Sn77": [2.08, 8.1, 10.9], "Sn78": [5.68, 4.28, 0.92], "Sn79": [10.4, 8.2, 5.16], "Sn80": [8.34, 2.81, 2.8], "Sn81": [4.99, 8.19, 8.74], "Sn83": [7.99, 7.28, 0.51], "Sn84": [10.79, 5.49, 2.45], "Sn86": [2.74, 7.69, 6.29], "Sn87": [-0.05, 5.71, 7.14], "Sn88": [6.62, 8.13, 5.65], "Sn89": [11.09, 3.01, 4.66], "Sn90": [10.62, 9.89, 0.6], "Sn92": [3.73, 4.5, 8.75], "Sn93": [9.93, 5.02, 9.7], "Sn94": [1.08, 10.35, 3.52], "Sn95": [3.18, -0.21, 8.0], "Sn96": [8.14, 5.11, 5.15], "Sn100": [0.87, 2.43, 8.4], "Sn102": [6.65, 11.05, 7.07], "C105": [4.3, 2.43, 8.11]}}, {"charge": "+1", "unpaired_electrons": 1, "carriers": "some spread over the cell", "lowest_of_the_charges_tried_at_fermi_levels": "unknown, as one charge has no reliable energy", "bonds_of_the_added_C": "O at 1.24, O at 1.29, Sn at 2.23 Å", "new_bonds_between_anions": ["O14–C105 at 1.24 Å", "O17–C105 at 1.29 Å"], "atoms_with_most_spin": [{"atom": "Sn77", "spin": 0.03, "from_the_added_atom_angstrom": 6.4, "bonds": "O at 1.94, O at 1.96, O at 2.13, O at 2.19, O at 2.20 Å"}], "unpaired_electrons_tried_in_either_method": [1, 3], "starts": {"HSE06": 2, "r²SCAN": 24}, "largest_force_ev_per_angstrom": 0.032, "relaxed_positions_of_atoms_that_moved_over_0.15_angstrom": {"O1": [2.16, 2.89, 1.37], "O2": [10.15, 9.17, 7.32], "O3": [3.47, 10.73, 5.84], "O5": [4.77, 1.61, 4.66], "O7": [7.01, 0.62, 0.18], "O8": [5.09, 8.37, 4.08], "O9": [1.43, 6.36, 10.38], "O10": [9.2, 8.29, 10.33], "O12": [2.05, 8.85, 4.57], "O13": [7.45, 3.34, 1.08], "O14": [5.15, 2.04, 7.32], "O15": [4.65, 4.4, 5.78], "O16": [0.24, 0.43, 2.07], "O17": [3.92, 12.67, -2.03], "O18": [7.01, 8.4, 1.89], "O19": [0.87, 1.28, 4.91], "O20": [9.71, 6.38, 5.74], "O21": [2.13, 2.81, 6.75], "O22": [5.14, -0.27, 2.31], "O23": [9.2, 10.03, 2.03], "O24": [0.68, 7.44, 6.44], "O25": [7.5, 1.5, 8.47], "O26": [3.99, 5.04, 0.15], "O30": [10.83, 10.01, 4.38], "O32": [7.46, 6.76, 7.12], "O33": [8.1, 1.0, 6.09], "O34": [3.88, 8.68, 10.31], "O35": [1.33, 0.39, 8.03], "O36": [11.2, 7.2, 3.53], "O37": [4.82, 7.94, 6.67], "O38": [7.43, 9.24, 7.29], "O39": [0.52, 9.3, 10.12], "O40": [5.82, 3.9, 9.54], "O41": [0.02, 4.29, 0.58], "O42": [2.75, 8.69, 8.0], "O43": [4.92, 6.14, 8.57], "O44": [6.21, 10.18, 5.33], "O47": [6.91, 6.55, 4.41], "O48": [4.95, 2.71, 2.01], "O49": [2.86, 3.36, 4.11], "O50": [2.47, 5.71, 7.38], "O52": [7.46, 4.1, 6.88], "O53": [2.83, 0.34, 3.43], "O56": [0.63, 4.63, 5.51], "O57": [1.99, 3.75, 9.4], "O58": [10.23, 6.6, 8.45], "O60": [9.69, 1.8, 3.94], "O61": [2.87, 6.43, 4.76], "O62": [11.09, 4.24, 8.05], "O63": [6.46, 6.14, 1.1], "O64": [9.16, 4.71, 3.37], "O65": [7.05, 3.61, 4.15], "O66": [8.06, 5.77, 9.6], "O67": [6.81, 8.01, 9.57], "O68": [9.62, 3.69, 5.83], "O69": [1.07, 8.79, 1.97], "Sn72": [2.81, 1.67, 5.18], "Sn74": [6.69, 5.23, 8.29], "Sn75": [2.69, 4.63, 5.66], "Sn76": [8.68, 8.05, 8.33], "Sn77": [2.1, 8.1, 10.9], "Sn78": [5.68, 4.28, 0.92], "Sn79": [10.4, 8.21, 5.19], "Sn80": [8.34, 2.82, 2.8], "Sn81": [5.0, 8.19, 8.75], "Sn83": [8.0, 7.28, 0.51], "Sn84": [10.79, 5.5, 2.47], "Sn86": [2.75, 7.7, 6.3], "Sn87": [-0.06, 5.71, 7.14], "Sn88": [6.63, 8.14, 5.64], "Sn89": [11.09, 3.01, 4.67], "Sn90": [10.62, 9.89, 0.61], "Sn92": [3.73, 4.51, 8.75], "Sn93": [9.94, 5.02, 9.7], "Sn94": [1.08, 10.36, 3.53], "Sn95": [3.18, -0.2, 8.02], "Sn96": [8.14, 5.12, 5.15], "Sn100": [0.88, 2.44, 8.4], "Sn102": [6.65, 11.06, 7.07], "C105": [4.3, 2.45, 8.12]}}, {"charge": "0", "unpaired_electrons": 0, "carriers": "some spread over the cell", "lowest_of_the_charges_tried_at_fermi_levels": "unknown, as one charge has no reliable energy", "bonds_of_the_added_C": "O at 1.24, O at 1.29, Sn at 2.23 Å", "new_bonds_between_anions": ["O14–C105 at 1.24 Å", "O17–C105 at 1.29 Å"], "other_minima": [{"uncorrected_energy_over_this_in_hse06_ev": 1.9, "unpaired_electrons": 0, "carriers": "on or beside the defect"}], "unpaired_electrons_tried_in_either_method": [0, 2], "starts": {"HSE06": 2, "r²SCAN": 27}, "largest_force_ev_per_angstrom": 0.019, "relaxed_positions_of_atoms_that_moved_over_0.15_angstrom": {"O1": [2.16, 2.89, 1.38], "O2": [10.15, 9.17, 7.32], "O3": [3.47, 10.73, 5.86], "O5": [4.77, 1.61, 4.67], "O7": [7.0, 0.61, 0.19], "O8": [5.08, 8.37, 4.08], "O9": [1.44, 6.36, 10.38], "O10": [9.2, 8.29, 10.34], "O12": [2.06, 8.86, 4.58], "O13": [7.44, 3.33, 1.08], "O14": [5.15, 2.04, 7.33], "O15": [4.66, 4.4, 5.77], "O16": [0.24, 0.43, 2.07], "O17": [3.93, 12.67, -2.01], "O18": [7.01, 8.39, 1.9], "O19": [0.87, 1.28, 4.92], "O20": [9.71, 6.38, 5.74], "O21": [2.14, 2.81, 6.76], "O22": [5.13, -0.27, 2.32], "O23": [9.19, 10.04, 2.04], "O24": [0.69, 7.44, 6.46], "O25": [7.49, 1.49, 8.47], "O26": [3.99, 5.04, 0.15], "O30": [10.82, 10.02, 4.39], "O32": [7.46, 6.75, 7.11], "O33": [8.1, 1.0, 6.09], "O34": [3.91, 8.65, 10.34], "O35": [1.33, 0.4, 8.03], "O36": [11.2, 7.2, 3.54], "O37": [4.83, 7.95, 6.68], "O38": [7.43, 9.24, 7.29], "O39": [0.52, 9.31, 10.12], "O40": [5.81, 3.89, 9.55], "O41": [0.03, 4.29, 0.58], "O42": [2.77, 8.69, 8.03], "O43": [4.92, 6.13, 8.58], "O44": [6.2, 10.19, 5.33], "O47": [6.89, 6.55, 4.4], "O48": [4.95, 2.7, 2.01], "O49": [2.86, 3.36, 4.12], "O50": [2.48, 5.7, 7.38], "O52": [7.45, 4.09, 6.89], "O53": [2.83, 0.34, 3.44], "O54": [7.4, 0.95, 3.23], "O56": [0.63, 4.63, 5.51], "O57": [1.98, 3.75, 9.4], "O58": [10.23, 6.59, 8.45], "O60": [9.68, 1.8, 3.95], "O61": [2.88, 6.43, 4.76], "O62": [11.09, 4.24, 8.05], "O63": [6.47, 6.13, 1.11], "O64": [9.16, 4.72, 3.38], "O65": [7.04, 3.61, 4.15], "O66": [8.05, 5.76, 9.6], "O67": [6.81, 8.0, 9.57], "O68": [9.62, 3.69, 5.83], "O69": [1.07, 8.79, 1.97], "Sn72": [2.81, 1.67, 5.19], "Sn74": [6.69, 5.22, 8.3], "Sn75": [2.69, 4.63, 5.66], "Sn76": [8.68, 8.05, 8.34], "Sn77": [2.11, 8.1, 10.9], "Sn78": [5.68, 4.28, 0.92], "Sn79": [10.4, 8.22, 5.21], "Sn80": [8.34, 2.82, 2.81], "Sn81": [5.0, 8.19, 8.75], "Sn83": [8.0, 7.28, 0.52], "Sn84": [10.79, 5.5, 2.49], "Sn86": [2.76, 7.71, 6.31], "Sn87": [-0.06, 5.71, 7.14], "Sn88": [6.63, 8.14, 5.64], "Sn89": [11.09, 3.01, 4.68], "Sn90": [10.62, 9.89, 0.62], "Sn92": [3.72, 4.51, 8.75], "Sn93": [9.94, 5.02, 9.71], "Sn94": [1.08, 10.36, 3.53], "Sn95": [3.18, -0.2, 8.04], "Sn96": [8.13, 5.12, 5.16], "Sn100": [0.87, 2.44, 8.4], "Sn102": [6.65, 11.06, 7.07], "C105": [4.3, 2.45, 8.12]}}, {"charge": "−1", "unpaired_electrons": 1, "carriers": "on or beside the defect", "lowest_of_the_charges_tried_at_fermi_levels": "unknown, as one charge has no reliable energy", "formation_energy_in_r2scan_ev": 8.53, "correction_included_in_hse06_ev": 0.12, "bonds_of_the_added_C": "Sn at 2.08, Sn at 2.10, Sn at 2.12 Å", "atoms_with_most_spin": [{"atom": "C105", "spin": 0.87}], "unpaired_electrons_tried_in_either_method": [1], "starts": {"HSE06": 1, "r²SCAN": 21}, "largest_force_ev_per_angstrom": 0.02, "relaxed_positions_of_atoms_that_moved_over_0.15_angstrom": {"O9": [1.12, 6.22, 10.6], "O17": [3.12, 10.24, -0.04], "O25": [7.14, 1.49, 8.5], "O28": [9.84, 6.27, 0.96], "O34": [3.61, 7.33, 9.95], "O58": [10.88, 7.03, 8.46], "O62": [11.04, 4.55, 8.1], "O66": [8.51, 5.91, 9.14], "O69": [0.97, 8.64, 1.68], "Sn71": [2.14, 4.66, 0.66], "Sn77": [2.04, 8.16, 10.76], "Sn93": [10.57, 5.6, 9.83]}}, {"charge": "−2", "unpaired_electrons": 0, "lowest_of_the_charges_tried_at_fermi_levels": "unknown, as one charge has no reliable energy", "formation_energy_in_r2scan_ev": 11.29, "correction_included_in_hse06_ev": 0.49, "bonds_of_the_added_C": "Sn at 2.04, Sn at 2.07, Sn at 2.08 Å", "unpaired_electrons_tried_in_either_method": [0], "starts": {"HSE06": 1, "r²SCAN": 15}, "largest_force_ev_per_angstrom": 0.028, "relaxed_positions_of_atoms_that_moved_over_0.15_angstrom": {"O7": [7.2, 0.36, 0.13], "O9": [1.09, 6.24, 10.64], "O17": [3.12, 10.2, -0.04], "O25": [7.17, 1.48, 8.49], "O27": [5.25, 9.96, 8.37], "O28": [9.81, 6.28, 0.97], "O34": [3.58, 7.28, 9.93], "O40": [6.05, 3.9, 9.72], "O58": [10.89, 7.03, 8.47], "O62": [11.01, 4.55, 8.09], "O66": [8.51, 5.91, 9.14], "Sn71": [2.12, 4.68, 0.67], "Sn77": [2.03, 8.15, 10.77], "Sn93": [10.54, 5.59, 9.83], "C105": [4.22, 1.52, 10.18]}}]}